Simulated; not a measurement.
{"formula": "CaMgPd6", "space_group": "P4/mmm", "property": "orbital make-up of the electronic states", "method": {"name": "r²SCAN, with Löwdin's projections of the states", "program": "our DFT code", "known_error": "In our tests on 61 crystals, our DFT code and VASP agreed within 0.05 eV on a centre and 1 point on a share nine times in ten, but another choice of orbitals often changes a share by 10 to 60% of itself, and typically moves a centre by 0.1 eV, or by 0.3 for an early metal's d and 0.7 for a metal's p."}, "notes": ["Our DFT code projects the states on free atoms' orbitals, made orthogonal by Löwdin's method, and our own script averages over energy, so counts and shares are approximate.", "A shell's centre is the mean energy of the middle 80% of its filled states, over all its element's atoms, and its marks are the means around their 10% and 90% points. Its count includes its share of the bonds, so a formally empty shell has one too.", "Energies are from the Fermi level, and states are counted down to −12 eV. A shell may have gaps between its marks, so its centre is a mean and needn't be a level. Weight in a distant band can pull a mark far out, and the centre too.", "Densities of states are of both spins, and are converged to about 5%, except beside narrow peaks and in dips. Those at the Fermi level are averaged over about 0.1 eV, so beside a steep edge they take in its tail.", "The rest of the states lies in shells that aren't named, such as most elements' outer s, or in no orbital, as between the atoms. Most metals' empty p shells aren't projected on, so their neighbours' counts and shares take in part of that weight.", "The empty d shell of Ca is projected on for the shares, and not for the counts.", "The d shell of Ca is wide enough to take in part of the neighbours' states, so its weight at the Fermi level can be too high."], "values": {"filled_shells": {"Pd 4d": {"electrons_per_atom": 9.5, "centre_eV": -2.4, "lower_mark_eV": -4.0, "upper_mark_eV": -0.8}}, "states_at_the_fermi_level_per_eV_per_atom": 0.84, "mean_states_per_eV_per_atom_in_ranges_from_the_fermi_level": {"−1.5 to 0 eV": 1.4, "−0.3 to 0 eV": 1.06, "0 to 0.3 eV": 0.55, "0 to 1.5 eV": 0.29}, "shares_at_the_fermi_level_percent": {"Pd 4d": 84, "Ca 3d": 2, "the rest": 13}, "states_at_the_fermi_level_per_eV_per_atom_of_its_element": {"Ca 3d": 0.16, "Pd 4d": 0.94}}, "structure": {"cell": {"a": 4.014, "c": 8.014}, "sites": [["Ca", "1a", 0, 0, 0], ["Mg", "1b", 0, 0, 0.5], ["Pd", "1c", 0.5, 0.5, 0], ["Pd", "1d", 0.5, 0.5, 0.5], ["Pd", "4i", 0, 0.5, 0.2637]], "relaxed_in": "r²SCAN", "starting_structure": "a calculated one from the Alexandria database"}, "ground_state": {"method": "r²SCAN", "program": "our DFT code", "energy_above_hull_meV_per_atom": 34, "magnetic_order": "none"}, "notes_on_the_results": {"notes": ["Within 1.5 eV of the Fermi level the density of states, per eV and atom and averaged over about 0.1 eV, is highest (2.64) at the lower end of that range. Within 1.5 eV of the Fermi level it is lowest (0.11) at +1.45 eV."]}, "run_times": {"this_property": ["Our DFT code, r²SCAN single point with density of states, 2 runs (8 atoms, 405 k-points, 2,048-point k-mesh for the density of states): 44 to 51 s each on 4 vCPUs (AMD EPYC).", "Of these, the runs added for the analysis of the shells (methods run: r²SCAN) used 3.4 vCPU-minutes.", "Of these, the runs added for the analysis of the Fermi level (methods run: r²SCAN) used 2.9 vCPU-minutes.", "A calculation may also rest on runs that weren't added for it."]}}